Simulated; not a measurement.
{"film": "amorphous In–W oxide (In:W = 5:1)", "defect": "one added H", "series": "Added H atoms in amorphous In–W oxide (In:W = 5:1), from site to site", "method": "Plane-wave PAW DFT in our DFT code, at the one k-point (¼, ¼, ¼) and at the film's own fixed lattice. r²SCAN found the structures, with the middle of a smooth cutoff at 330 eV in the searches and then at 540 eV. HSE06, DD-PBE0 and HISS are single points at those structures, at 510 eV. DD-PBE0 has 1/ε∞ = 0.258 of exact exchange, by the film's calculated ε∞, and HISS is a double range-separated hybrid. An even number of electrons was relaxed without spin, and then tested for a lower magnetic state in r²SCAN, but in the hybrids' single points only at saddles with a narrow gap, and where W has about a fifth or more of r²SCAN's highest filled level. \"HSE06, relaxed\" is no single point, but has each structure converged again in HSE06. At each charge DFT relaxed starting structures about the site, and for a full shell that stayed there a learned potential proposed more. The lowest form at the site was taken, which needn't be the lowest in the cell. Where hops were searched, it then settled, step by step, into any lower minimum that it reaches with its electrons kept, either over less than 0.2 eV or, if that minimum is no hop away, by a way no higher than its lowest hop. Values are for the settled form unless they say otherwise. No search was made for single electrons on one or two W ions, which r²SCAN may not hold. H was searched throughout one sphere, of radius 3.5 Å about an O, so its forms lie at different places. At +1 it's a hydroxyl. At −1 it was searched as H⁻ on metal, and separately as a hydroxyl beside two electrons that metals trap within 4.2 Å of the H, and a level takes the lower of those in each method unless it says otherwise. That second search mostly began by drawing two metals together as the O between them made way, or by making room for a lone pair on any Sn, Sb or Ge. It had no learned potential, hops or settling, so how fast its form arises is unknown, and charge 0 wasn't started from it. A hop moves an O or H by over 1.5 Å to another site, or changes what an H is bonded to. It keeps any trapped electrons at every minimum and saddle on its way, and in r²SCAN has a barrier back of at least 0.15 eV. Its barrier is r²SCAN's highest saddle over the start, with no zero-point energy or correction for images. Where it has several, those within 0.1 eV of that one were tested too, and some lower ones, as where its prefactor is large. Its rate adds the waiting time over any of them that lengthens the wait by a quarter or more in some method. An untested one may still be the slowest. A rate is along that one way, and counts no time in any minimum but the start. A hop's end may fall further. A single hop may be undone, so these aren't the activation energies of diffusion. Climbing-image nudged elastic bands (NEBs) ran towards the likeliest neighbouring minima. A saddle was sought at each hump, and any that converged was relaxed down both sides, until saddles, or NEBs with no hump, joined the two ends, or a few rounds had run. The lowest hops found are given, with each sort of end in turn. Rates are from harmonic transition-state theory with quantum modes and no thermal expansion, times Skodje and Truhlar's tunnelling factor for a parabolic barrier. A prefactor is one saddle's rate divided by exp(−barrier/kT), so it includes the zero-point energy, which the barrier leaves out. Every method's rate has r²SCAN's prefactor, in which any other mode within 15 cm⁻¹ of zero counts as 15. The modes are the whole cell's, at the lower cutoff. Structures and charges are r²SCAN's. A metal counts as bonded to O and to H within 2.65 and 2.45 Å for In and 2.55 and 2.25 Å for W. A bond to O is broken or made if it passes that by 0.15 Å on both sides. Coordinates are in Å from the O, the vacant site, the H or the middle of two H.", "film's_making": "The film is modelled by 6 cubic and periodic cells of 165 atoms, with no surface and no hydrogen of their own. They're fully oxidised (In at +3, W at +6), so no cation dopes them, and they have no carriers. A learned potential cooled each from a melt, at 30 K/ps from 1,900 to 700 K, at no pressure. Its cations began mixed at random, and cells so small can't show whether they would separate. r²SCAN relaxed the cells to zero pressure, though a cube keeps a shear stress, mostly of 1 to 2 GPa, and aged them: it put a vacancy (neutral, and +2) or a proton at each O, or a hydride beside each metal atom, relaxed, undid that and relaxed again, and kept forms that were over 0.04 eV lower with no O–O or metal–metal bond. A wider search can still find lower ones. A sputtered or ALD film isn't made so, and its structure may differ.", "known_errors": "A random sample of defects was repeated, across some tens of amorphous oxides of In or Sn with various other cations. At the same structures, 55 r²SCAN barriers differed in VASP by 0.04 eV (root mean square; 5% of their mean). Against the RPA at the same structures, 227 barriers differed by 14% of their mean in r²SCAN, 8% in HSE06, 7% in DD-PBE0 and 18% in HISS (root mean squares). On average r²SCAN's were 7% lower, and HISS's 7% higher. The following tests are of the same methods in amorphous In–Ga–Zn oxides, and not in this film. At 34 sites r²SCAN's search was repeated with twice the effort and another seed. Of their 50 lowest barriers, 37 stayed within 0.05 eV. The rest moved by a median of 24%, and three several-fold, mostly as the defect began in another form. At the full cutoff and with opposite finite differences, 12 hops' r²SCAN prefactors moved by 0.08 of a decade (root mean square; 20%), but the harmonic approximation itself wasn't tested. Converged again in cells eight times as large, in r²SCAN at the lower cutoff, 61 barriers moved by 0.10 eV (root mean square; 12% of their mean), and most where the defect rearranges the film widely. Nine more had saddles whose filled level lay over r²SCAN's conduction edge or within 0.3 eV of it, and at least four of those ionised. Even with their electrons kept at the defect, the nine fell by 25% on average (17% in HSE06 at those structures), and two by over 75%. ", "lab_check": "Nothing that this method gives for defects in this film has been checked against measurements. Against six measured amorphous oxides with Sn or Mg, HSE06's gaps were on average 31% too narrow, and HISS's and DD-PBE0's 12 and 15% off (root mean squares). What follows is of the same method in oxides of In, Ga and Zn alone. We found no measurement of single hops in a film, or of H⁻'s, so only H⁺'s long-range diffusion was tested. For H⁺ in crystalline In₂O₃, HSE06's diffusivity at 450 °C was 6 times the measured one, within our bar of 30 times, but its activation energy was 44% (0.21 eV) too high, which misses our bar of 25%. In amorphous InGaZnO₄, HSE06's diffusivity (a geometric mean of eight cells) was off from four measured ones by a factor of 12 (from the logarithms' root mean square), within the bar of 30, being about 12 times too low at 100 °C and 19 times too high at 400. Its activation energy was 54% (0.44 eV) over the slope through those four, which misses the bar of 25%, and the other methods' were 46 to 68% over. The search was widened after the first comparison, in which HSE06 had a factor of 14 and 61%. The four are from one study, by way of a later paper's figure, of films rich in H whose ratio we took to be 1:1:1, and don't lie on one line: deuterium's slope up to 200 °C is 0.89 eV, and H's from 300 °C is 1.29. In crystalline ZnO, where we set no bar as measured slopes disagree, HSE06's diffusivity at 300 °C was about 85 times two measured ones, which traps may lower. Models of films' anneals and transistors' drift that were built on like calculations have missed their tests against measurements.", "cell": {"atoms": "In50 W10 O105", "side_Å": 13.13, "film's_density_g/cm³": 6.73}, "site": "cell 3, site 64, an O that was chosen at random, apart from its cell's others", "charges": [{"charge": "+1", "start": {"hydrogen_is": "a hydroxyl", "hydrogen": [{"nearest_O_Å": 0.973, "next_O_Å": 1.97, "between_those_O_Å": 2.74, "nearest_O's_metals": "W at 2.16 Å (6 O), In at 2.24 Å (6 O), In at 2.63 Å (6 O)", "Bader_charge_e": 0.61}]}, "search": "33 relaxations at neighbouring places, 45 NEBs and 56 saddles", "hops": [{"hop": "the proton moves to another O", "saddles_on_the_way": 1, "H_moves_Å": [1.59], "film's_change": {"furthest_move": "O by 0.57 Å", "move_over_0.5_Å": "1 O and 1 In", "bonds_broken": "2 In–O", "bonds_made": "1 In–O"}, "saddle": {"its_unstable_mode_moves_most": "H", "hydrogen": [{"nearest_O_Å": 1.15, "next_O_Å": 1.33, "between_those_O_Å": 2.44, "nearest_O's_metals": "In at 2.19 Å (6 O), In at 2.21 Å (6 O), In at 2.32 Å (5 O)", "Bader_charge_e": 0.63}], "atoms_within_3.5_Å_of_the_moving_H_xyz": "H 0.00 0.00 0.00; O 0.91 -0.48 0.51; O -0.70 0.61 -0.95; In 1.05 -2.17 -0.90; In 1.99 1.57 0.60; In 0.86 0.90 -2.49; O -0.98 -2.52 -0.87; O 0.34 2.75 0.84; O 2.56 1.08 -1.28; W -2.49 0.59 -2.00; In -2.54 -2.04 0.34; In 2.09 -1.43 2.10; O -3.28 -0.17 -0.37; O -1.91 -1.54 2.26; O 1.14 -1.24 -2.92; In -0.72 3.28 -0.92", "imaginary_wavenumber_cm⁻¹": 815}, "end": {"hydrogen_is": "a hydroxyl", "hydrogen": [{"nearest_O_Å": 0.972, "next_O_Å": 2.27, "between_those_O_Å": 3.15, "nearest_O's_metals": "In at 2.18 Å (6 O), In at 2.32 Å (6 O), In at 2.33 Å (5 O)", "Bader_charge_e": 0.6}]}, "end_over_the_start_eV": {"r²SCAN": 0.32, "HSE06": 0.35, "DD-PBE0": 0.36, "HISS": 0.37, "HSE06, relaxed": 0.34}, "barrier_eV": {"r²SCAN": 0.5, "HSE06": 0.54, "DD-PBE0": 0.55, "HISS": 0.59, "HSE06, relaxed": 0.54}, "barrier's_range_across_methods": {"eV": 0.09, "percent_of_their_mean": 17}, "zero-point_change_eV": -0.14, "rates": {"100 °C": {"prefactor_THz": 260.0, "log10_of_the_rate_per_second": {"r²SCAN": 7.6, "HSE06": 7.1, "DD-PBE0": 7.0, "HISS": 6.4, "HSE06, relaxed": 7.1}, "range_in_decades": 1.2, "H's_rate_over_D's": 3.5}, "250 °C": {"prefactor_THz": 78.0, "log10_of_the_rate_per_second": {"r²SCAN": 9.0, "HSE06": 8.7, "DD-PBE0": 8.6, "HISS": 8.2, "HSE06, relaxed": 8.7}, "range_in_decades": 0.9, "H's_rate_over_D's": 2.6}, "400 °C": {"prefactor_THz": 41.0, "log10_of_the_rate_per_second": {"r²SCAN": 9.8, "HSE06": 9.6, "DD-PBE0": 9.5, "HISS": 9.2, "HSE06, relaxed": 9.6}, "range_in_decades": 0.7, "H's_rate_over_D's": 2.2}}}, {"hop": "the proton moves to another O", "saddles_on_the_way": 3, "at_the_highest": "a rearrangement on the way", "H_moves_Å": [1.37], "film's_change": {"furthest_move": "In by 1.74 Å", "move_over_0.5_Å": "1 In", "bonds_broken": "2 In–O", "bonds_made": "2 In–O"}, "saddle": {"its_unstable_mode_moves_most": "In", "hydrogen": [{"nearest_O_Å": 0.983, "next_O_Å": 1.72, "between_those_O_Å": 2.65, "nearest_O's_metals": "In at 2.17 Å (5 O), W at 2.20 Å (6 O), In at 2.55 Å (6 O)", "Bader_charge_e": 0.6}], "moving_O's_metals": "In at 2.15 Å (6 O), In at 2.21 Å (6 O), In at 2.53 Å (4 O), In at 2.54 Å (5 O)", "atoms_within_3.5_Å_of_the_moving_O_xyz": "O 0.00 0.00 0.00; H -0.90 1.03 -1.04; In 1.36 -0.80 1.46; In 0.52 -1.44 -1.59; In -2.40 -0.78 -0.19; In 1.22 2.23 0.02; O -1.22 1.40 -1.90; O 1.62 -2.38 0.04; O -1.55 -1.86 -1.61; O 2.34 1.17 1.43; O 1.84 1.54 -1.77; O -0.61 -2.38 1.80; O -0.51 3.26 0.08; O -2.73 -0.83 1.77", "imaginary_wavenumber_cm⁻¹": 79}, "end": {"hydrogen_is": "a hydroxyl", "hydrogen": [{"nearest_O_Å": 1.014, "next_O_Å": 1.56, "between_those_O_Å": 2.52, "nearest_O's_metals": "In at 2.13 Å (5 O), In at 2.18 Å (5 O), In at 2.38 Å (6 O)", "Bader_charge_e": 0.62}]}, "end_over_the_start_eV": {"r²SCAN": 0.56, "HSE06": 0.5, "DD-PBE0": 0.5, "HISS": 0.53, "HSE06, relaxed": 0.51}, "barrier_eV": {"r²SCAN": 0.92, "HSE06": 0.88, "DD-PBE0": 0.89, "HISS": 0.93, "HSE06, relaxed": 0.87}, "barrier's_range_across_methods": {"eV": 0.06, "percent_of_their_mean": 7}, "zero-point_change_eV": 0.01, "other_saddles_that_slow_it": [{"over_r²SCAN's_highest_eV": {"r²SCAN": -0.03, "HSE06": -0.08, "DD-PBE0": -0.08, "HISS": -0.13}, "imaginary_wavenumber_cm⁻¹": 168, "zero-point_change_eV": 0.01, "prefactor_THz": {"100 °C": 6.1, "250 °C": 7.0, "400 °C": 7.5}}], "rates": {"100 °C": {"prefactor_THz": 5.8, "log10_of_the_rate_per_second": {"r²SCAN": 0.2, "HSE06": 0.8, "DD-PBE0": 0.8, "HISS": 0.2, "HSE06, relaxed": 1.0}, "range_in_decades": 0.8, "H's_rate_over_D's": 1.0}, "250 °C": {"prefactor_THz": 6.4, "log10_of_the_rate_per_second": {"r²SCAN": 3.8, "HSE06": 4.2, "DD-PBE0": 4.2, "HISS": 3.8, "HSE06, relaxed": 4.4}, "range_in_decades": 0.6, "H's_rate_over_D's": 1.1}, "400 °C": {"prefactor_THz": 6.5, "log10_of_the_rate_per_second": {"r²SCAN": 5.8, "HSE06": 6.1, "DD-PBE0": 6.1, "HISS": 5.8, "HSE06, relaxed": 6.2}, "range_in_decades": 0.5, "H's_rate_over_D's": 1.1}}, "notes": ["Its rates, and H's over D's (in r²SCAN), count the other saddle given too, while the barrier and the prefactor beside them are those of r²SCAN's highest alone. A height over it is from single points at both saddles, as the search left them, with spin tested only at a narrow gap. Relaxed HSE06 takes HSE06's."]}, {"hop": "the proton moves to another O", "saddles_on_the_way": 4, "at_the_highest": "H turns on its O", "H_moves_Å": [2.31], "film's_change": {"furthest_move": "In by 2.08 Å", "move_over_0.5_Å": "1 In", "bonds_broken": "2 In–O", "bonds_made": "2 In–O"}, "saddle": {"its_unstable_mode_moves_most": "H", "hydrogen": [{"nearest_O_Å": 0.961, "next_O_Å": 2.19, "between_those_O_Å": 2.86, "nearest_O's_metals": "In at 2.15 Å (6 O), W at 2.22 Å (6 O)", "Bader_charge_e": 0.54}], "atoms_within_3.5_Å_of_the_moving_H_xyz": "H 0.00 0.00 0.00; O -0.17 0.88 -0.35; O 1.00 -0.46 1.89; O -0.54 -2.15 0.24; In -1.13 -0.96 1.76; In 1.59 1.19 -1.53; In 1.57 -1.97 0.24; O 1.51 -1.02 -1.78; O -2.51 0.19 0.67; W -2.28 0.93 -1.02; O -1.85 -0.54 -1.98; O 2.87 1.22 0.10; In 1.93 1.64 1.85; O 0.22 2.71 1.85; O -1.38 2.24 -1.98", "imaginary_wavenumber_cm⁻¹": 425}, "end": {"hydrogen_is": "a hydroxyl", "hydrogen": [{"nearest_O_Å": 0.976, "next_O_Å": 2.15, "between_those_O_Å": 2.78, "nearest_O's_metals": "In at 2.23 Å (6 O), In at 2.24 Å (5 O), In at 2.29 Å (6 O)", "Bader_charge_e": 0.57}]}, "end_over_the_start_eV": {"r²SCAN": 0.62, "HSE06": 0.58, "DD-PBE0": 0.58, "HISS": 0.59, "HSE06, relaxed": 0.55}, "barrier_eV": {"r²SCAN": 1.1, "HSE06": 1.02, "DD-PBE0": 1.02, "HISS": 1.0, "HSE06, relaxed": 1.01}, "barrier's_range_across_methods": {"eV": 0.1, "percent_of_their_mean": 10}, "zero-point_change_eV": 0.03, "other_saddles_that_slow_it": [{"over_r²SCAN's_highest_eV": {"r²SCAN": -0.09, "HSE06": -0.03, "DD-PBE0": -0.03, "HISS": 0.08}, "imaginary_wavenumber_cm⁻¹": 598, "zero-point_change_eV": -0.07, "prefactor_THz": {"100 °C": 18.0, "250 °C": 8.0, "400 °C": 5.1}}], "rates": {"100 °C": {"prefactor_THz": 0.67, "log10_of_the_rate_per_second": {"r²SCAN": -3.0, "HSE06": -2.0, "DD-PBE0": -2.0, "HISS": -1.8, "HSE06, relaxed": -1.8}, "range_in_decades": 1.3, "H's_rate_over_D's": 1.3}, "250 °C": {"prefactor_THz": 0.81, "log10_of_the_rate_per_second": {"r²SCAN": 1.3, "HSE06": 2.1, "DD-PBE0": 2.0, "HISS": 2.1, "HSE06, relaxed": 2.2}, "range_in_decades": 0.9, "H's_rate_over_D's": 1.3}, "400 °C": {"prefactor_THz": 0.89, "log10_of_the_rate_per_second": {"r²SCAN": 3.7, "HSE06": 4.3, "DD-PBE0": 4.3, "HISS": 4.2, "HSE06, relaxed": 4.4}, "range_in_decades": 0.7, "H's_rate_over_D's": 1.3}}, "notes": ["Its rates, and H's over D's (in r²SCAN), count the other saddle given too, while the barrier and the prefactor beside them are those of r²SCAN's highest alone. A height over it is from single points at both saddles, as the search left them, with spin tested only at a narrow gap. Relaxed HSE06 takes HSE06's."]}]}, {"charge": "−1", "start": {"hydrogen_is": "H on metal", "hydrogen": [{"nearest_O_Å": 2.374, "its_metals": "W at 1.86 Å (5 O), In at 2.30 Å (5 O)", "Bader_charge_e": -0.52}]}, "search": "22 relaxations at neighbouring places, 14 NEBs and 22 saddles", "ionising": "It can give electrons to the conduction band, as it becomes a hydroxyl. In r²SCAN the lowest such way found has its top 1.38 eV over the start. That is only an upper bound, and has no rate, since the band lies well over its true edge at this k-point.", "hops": [{"hop": "H moves among the metals", "saddles_on_the_way": 2, "H_moves_Å": [2.78], "film's_change": {"furthest_move": "O by 1.49 Å", "move_over_0.5_Å": "6 O and 2 In", "bonds_broken": "6 In–O", "bonds_made": "6 In–O"}, "saddle": {"its_unstable_mode_moves_most": "H", "hydrogen": [{"nearest_O_Å": 2.319, "its_metals": "In at 1.90 Å (5 O), W at 2.25 Å (5 O)", "Bader_charge_e": -0.46}], "atoms_within_3.5_Å_of_the_moving_H_xyz": "H 0.00 0.00 0.00; In -1.32 1.35 0.15; W -0.24 -1.49 -1.66; O -1.28 -0.03 -1.93; O 0.39 -2.56 -0.34; O 1.24 -0.69 -2.31; O 1.88 -0.59 1.88; O -2.60 0.00 1.12; O -0.51 2.17 1.92; In 0.97 0.99 2.67; O 2.33 1.66 -1.05; O -0.68 -1.74 2.41; O -2.14 -2.10 -0.97; O -1.24 2.54 -1.73; In -2.31 -2.07 1.17; In 1.10 -2.60 1.77", "imaginary_wavenumber_cm⁻¹": 144}, "end": {"hydrogen_is": "H on metal", "hydrogen": [{"nearest_O_Å": 2.485, "its_metals": "In at 1.89 Å (5 O), In at 2.01 Å (4 O)", "Bader_charge_e": -0.42}]}, "end_over_the_start_eV": {"r²SCAN": -0.09, "HSE06": -0.1, "DD-PBE0": -0.11, "HISS": -0.06, "HSE06, relaxed": -0.08}, "barrier_eV": {"r²SCAN": 0.71, "HSE06": 0.65, "DD-PBE0": 0.65, "HISS": 0.67, "HSE06, relaxed": 0.66}, "barrier's_range_across_methods": {"eV": 0.06, "percent_of_their_mean": 9}, "zero-point_change_eV": 0.0, "rates": {"100 °C": {"prefactor_THz": 1.3, "log10_of_the_rate_per_second": {"r²SCAN": 2.6, "HSE06": 3.4, "DD-PBE0": 3.3, "HISS": 3.1, "HSE06, relaxed": 3.2}, "range_in_decades": 0.8, "H's_rate_over_D's": 1.3}, "250 °C": {"prefactor_THz": 1.2, "log10_of_the_rate_per_second": {"r²SCAN": 5.3, "HSE06": 5.8, "DD-PBE0": 5.8, "HISS": 5.6, "HSE06, relaxed": 5.8}, "range_in_decades": 0.6, "H's_rate_over_D's": 1.2}, "400 °C": {"prefactor_THz": 1.2, "log10_of_the_rate_per_second": {"r²SCAN": 6.8, "HSE06": 7.2, "DD-PBE0": 7.2, "HISS": 7.1, "HSE06, relaxed": 7.2}, "range_in_decades": 0.4, "H's_rate_over_D's": 1.1}}}, {"hop": "H moves among the metals", "saddles_on_the_way": 2, "H_moves_Å": [3.3], "film's_change": {"furthest_move": "O by 1.46 Å", "move_over_0.5_Å": "9 O, 1 W and 1 In", "bonds_broken": "7 In–O and 1 W–O", "bonds_made": "3 In–O and 1 W–O"}, "saddle": {"its_unstable_mode_moves_most": "H", "hydrogen": [{"nearest_O_Å": 2.06, "its_metals": "In at 1.78 Å (5 O), W at 1.87 Å (5 O)", "Bader_charge_e": -0.43}], "atoms_within_3.5_Å_of_the_moving_H_xyz": "H 0.00 0.00 0.00; In -0.53 0.08 1.70; W 1.41 0.48 -1.12; O -0.40 0.82 -1.84; O 2.12 -0.86 -0.08; O 1.28 2.02 -0.20; O -0.36 -2.08 1.16; In -1.73 -2.21 -0.61; In -2.37 1.23 -1.07; O -2.67 0.65 0.89; O -0.55 2.17 1.98; O -0.31 -2.22 -2.12; O 1.12 0.13 2.95; O 1.40 -0.22 -2.93; O -2.77 -0.77 -1.68; O -1.40 3.13 -0.69", "imaginary_wavenumber_cm⁻¹": 82}, "end": {"hydrogen_is": "H on metal", "hydrogen": [{"nearest_O_Å": 2.391, "its_metals": "In at 1.83 Å (5 O), In at 1.94 Å (5 O), In at 2.14 Å (6 O)", "Bader_charge_e": -0.46}]}, "end_over_the_start_eV": {"r²SCAN": 0.3, "HSE06": 0.29, "DD-PBE0": 0.3, "HISS": 0.38, "HSE06, relaxed": 0.27}, "barrier_eV": {"r²SCAN": 1.2, "HSE06": 1.15, "DD-PBE0": 1.16, "HISS": 1.14, "HSE06, relaxed": 1.16}, "barrier's_range_across_methods": {"eV": 0.06, "percent_of_their_mean": 5}, "zero-point_change_eV": 0.04, "rates": {"100 °C": {"prefactor_THz": 0.71, "log10_of_the_rate_per_second": {"r²SCAN": -4.4, "HSE06": -3.7, "DD-PBE0": -3.8, "HISS": -3.6, "HSE06, relaxed": -3.8}, "range_in_decades": 0.8, "H's_rate_over_D's": 0.8}, "250 °C": {"prefactor_THz": 0.97, "log10_of_the_rate_per_second": {"r²SCAN": 0.4, "HSE06": 0.9, "DD-PBE0": 0.8, "HISS": 1.0, "HSE06, relaxed": 0.8}, "range_in_decades": 0.6, "H's_rate_over_D's": 0.9}, "400 °C": {"prefactor_THz": 1.1, "log10_of_the_rate_per_second": {"r²SCAN": 3.0, "HSE06": 3.4, "DD-PBE0": 3.4, "HISS": 3.5, "HSE06, relaxed": 3.4}, "range_in_decades": 0.5, "H's_rate_over_D's": 0.9}}}]}], "note_on_the_runs": "A run of rough relaxations has up to four, with the time of all and the steps of the longest.", "run_times": ["rough r²SCAN relaxations of a search, in our DFT code, 16 runs (166 atoms): 153 to 1,130 s each on 4 vCPUs (AMD EPYC, AMD EPYC 9755, Intel Xeon).", "rough r²SCAN bands, with their saddles and descents, in our DFT code, 59 runs (166 atoms): 159 to 9,737 s each on 4 vCPUs (AMD EPYC, AMD EPYC 9755, Intel Xeon).", "r²SCAN saddle search and single point, in our DFT code, 6 runs (166 atoms): 479 to 1,857 s each on 8 vCPUs (AMD EPYC 9755, Intel Xeon).", "single points in HSE06, DD-PBE0, HISS, with the search for lower states, in our DFT code, 10 runs (166 atoms): 43 to 46 s each on one H100.", "HSE06 saddle search and single point, in our DFT code, 5 runs (166 atoms): 36 to 45 s each on one H100.", "r²SCAN relaxation and single point, in our DFT code, 5 runs (166 atoms): 414 to 1,250 s each on 8 vCPUs (AMD EPYC 9755, Intel Xeon).", "HSE06 relaxation and single point, in our DFT code, 5 runs (166 atoms): 25 to 27 s each on one H100.", "the whole cell's rough r²SCAN force constants, by finite differences, in our DFT code, 9 runs (166 atoms): 170 to 227 s each on one H100.", "single points in r²SCAN, HSE06, DD-PBE0, HISS, with the search for lower states, in our DFT code, 4 runs (166 atoms): 47 to 59 s each on one H100."]}